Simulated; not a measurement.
{"formula": "TaWMn4", "space_group": "P-3m1", "property": "vacancy", "of": {"defect": "Ta vacancy", "charge": 0}, "method": {"name": "r²SCAN supercell, relaxed in a fixed cell", "program": "dft", "known_error": "In 25 pure metals the vacancy's energy was 0.3 eV from the measured one on average and up to 1.1 eV off; no alloy or metallic compound was checked, and of magnetic compounds only two oxides, whose O vacancies were 0.3 and 0.9 eV too high."}, "notes": ["It is in an antiferromagnetic supercell of 48 atoms that repeats every 9.3 Å.", "In the compound the chemical potential of Ta is at most its element's, and wherever it is lower, the vacancy costs less by as much.", "The values leave out spin–orbit coupling.", "The remaining notes are on the crystal's structure and ground state.", "A non-collinear magnetic order, of which none was calculated, may be lower.", "r²SCAN can give a metal moments that are too large, or that the real one lacks, and can choose the wrong order."], "caution": "The crystal's structure or ground state is in some doubt; see the notes after the results.", "structure": {"cell": {"a": 4.923, "c": 7.877}, "sites": [["Ta", "2d", "1/3", "2/3", 0.0749], ["W", "2d", "1/3", "2/3", 0.4356], ["Mn", "1a", 0, 0, 0], ["Mn", "1b", 0, 0, 0.5], ["Mn", "6i", 0.1726, 0.8274, 0.7476]], "relaxed_in": "r²SCAN", "starting_structure": "a guess, made by putting other elements into another crystal's structure, and relaxing or resizing it with learned potentials"}, "values": {"formation_energy_with_its_atom_put_in_its_element_eV": 4.17, "the_same_with_no_atom_moved_eV": 4.3, "element_as": "bcc Ta (space group Im-3m)", "change_of_net_moment_muB": 1.3}, "ground_state": {"method": "r²SCAN", "program": "dft", "energy_above_hull_meV_per_atom": 59, "magnetic_order": "antiferromagnetic"}, "notes_on_the_results": {"notes": ["Relaxing moves the nearest atoms: 12 Mn by 0.01 Å inwards on average; 1 W by 0.01 Å inwards; 3 Ta by 0.03 Å inwards on average.", "A learned potential (PET-OMat) gave DFT its first guess, and found no other low minimum by pushing the atoms around this vacancy.", "The remaining notes are on the crystal's structure and ground state.", "In its magnetic order, a distortion strains the crystal by up to 0.8% and shifts atoms by up to 0.06 Å, which is averaged out in the structure that is given."]}, "run_times": {"this_property": ["The learned potential PET-OMat, relaxations of a supercell with a vacancy (47 atoms, 1 defect position): 42 s on 16 vCPUs (AMD EPYC).", "r²SCAN relaxation in a fixed cell, 2 runs (3×3×3 k-mesh, spin-polarised): 73 s (47 atoms, 6 steps) and 1.7 min (48 atoms, 5 steps) on 16 vCPUs (AMD EPYC).", "r²SCAN single point, 4 runs (spin-polarised): from 13 s (24 atoms, 54 k-points) to 6.6 min (47 atoms, 245 k-points) on 16 vCPUs, summing to 9.5 min.", "Together these used 3.5 vCPU-hours.", "Its runs, timed or not, include those on the perfect crystal, but not any shared ones behind its element's energy."]}}